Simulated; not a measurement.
{"formula": "FeCo5Pt6", "space_group": "Immm", "property": "relaxed structure and formation energy", "method": {"name": "r²SCAN", "program": "our DFT code", "known_error": "On magnetic metals in our tests, it missed measured formation enthalpies by 0.08 eV per atom and volumes by 2% on average. Its competing phases and elements may have used any of our builds. Put on one zero, their energies agreed within 0.13 meV per atom in nine of ten, but about one magnetic run in fifty ended in another state."}, "notes": ["A learned potential took the relaxation's first steps, and DFT finished it. No distortion of lower symmetry was looked for, except any that an order of spins or orbitals brings, so the crystal may be unstable against one.", "The values with spin–orbit coupling rest on a further run, with no atom moved and the spins started along c. All the others leave it out. In our tests on six compounds, our DFT code and VASP differed by 0.01 eV per atom on average in the coupling's effect on the formation energy.", "The hull is built from a list of measured and predicted phases of these elements, in the same method. Most of those were relaxed by a learned potential and then loosely by DFT, which in a few left the potential's cell as it was.", "In our tests the cohesive energies of 22 transition metals missed by 0.4 eV per atom on average, and a compound carries its elements' errors in proportion.", "The states at the Fermi level are averaged over about 0.1 eV.", "A label such as Co1 counts that element's sites, in the structure's order.", "The formation energy is relative to ferromagnetic bcc Fe, ferromagnetic fcc Co (lower in r²SCAN than its usual form) and fcc Pt.", "Our list of phases has no other structure of this formula, so none was compared.", "r²SCAN puts the magnetic metals Cr, Fe and Co too low in energy beside many of their compounds, so one that has been made can seem unstable, most of all where that element is among its competing phases. In our tests, the formation energies of CoSb, Co₂P, Zr₂Co, HfCo₂, FeGe, FeSi and Cr₃Si lay about 0.1 to 0.2 eV per atom above measured ones, but those of Pt's alloys with Cr or Fe (CrPt₃, FePt, FePt₃ and Fe₃Pt) lay about as far below.", "r²SCAN can give a metal moments that are too large, or that the real one lacks, and can choose the wrong order."], "structure": {"cell": {"a": 3.762, "b": 7.461, "c": 11.526}, "sites": [["Fe", "2a", 0, 0, 0], ["Co", "2d", 0.5, 0, 0.5], ["Co", "4i", 0, 0, 0.3344], ["Co", "4j", 0.5, 0, 0.1689], ["Pt", "4h", 0, 0.2497, 0.5], ["Pt", "8l", 0, 0.2497, 0.1667]], "relaxed_in": "r²SCAN", "before_relaxation": {"source": "a calculated one from the Alexandria database", "space_group": "Immm", "cell": {"a": 3.828, "b": 7.469, "c": 11.444}, "sites": [["Fe", "2a", 0, 0, 0], ["Co", "2d", 0.5, 0, 0.5], ["Co", "4i", 0, 0, 0.3326], ["Co", "4j", 0.5, 0, 0.1672], ["Pt", "4h", 0, 0.2485, 0.5], ["Pt", "8l", 0, 0.2503, 0.1668]]}}, "values": {"formation_energy_eV_per_atom": -0.183, "energy_above_hull_meV_per_atom": 11, "cohesive_energy_eV_per_atom": 5.38, "band_gap_eV": 0.0, "states_at_fermi_level_per_eV_per_atom": 0.71, "unenhanced_sommerfeld_coefficient_mJ_per_K2_per_mol_of_atoms": 1.69, "density_g_per_cm3": 15.61, "volume_Å3_per_atom": 13.48, "magnetic_order": "ferromagnetic", "kind_of_order_is_decided_in_this_method": true, "net_moment_μB_per_formula_unit": 15.76, "formation_energy_with_spin_orbit_eV_per_atom": -0.171, "band_gap_with_spin_orbit_eV": 0.0, "states_at_fermi_level_with_spin_orbit_per_eV_per_atom": 0.72, "dimensions_of_bonding": 3, "is_polar": false, "nearest_neighbours_Å": {"Co–Pt": 2.65, "Fe–Pt": 2.65}, "neighbours": {"Fe": "8 Pt (4 at 2.65 and 4 at 2.68 Å) and 4 Co at 2.71 Å [cuboctahedron]", "Co1": "8 Pt (4 at 2.65 and 4 at 2.68 Å) and 4 Co at 2.68 Å [cuboctahedron]", "Co2": "8 Pt (4 at 2.65, 2 at 2.67 and 2 at 2.69 Å) and 4 Co at 2.68 Å [cuboctahedron]", "Co3": "8 Pt (4 at 2.65, 2 at 2.66 and 2 at 2.70 Å), 2 Co at 2.68 Å and 2 Fe at 2.71 Å [cuboctahedron]", "Pt1": "6 Co (2 at 2.65, 2 at 2.67 and 2 at 2.70 Å), 2 Fe at 2.65 Å and 4 Pt at 2.69 Å [cuboctahedron]", "Pt2": "7 Co at 2.65 to 2.69 Å, 1 Fe at 2.68 Å and 4 Pt at 2.69 Å [cuboctahedron]"}, "shortest_distances_of_other_pairs_Å": {"Fe–Fe": 3.76}, "lowest_mixture_of_other_formulas": [{"formula": "FeCo2Pt6", "space_group": "Fmmm", "share_of_atoms": 0.545, "formation_energy_eV_per_atom": -0.228, "structure_is_by_analogy": true}, {"formula": "Co3Pt", "space_group": "P6_3/mmc", "share_of_atoms": 0.364, "formation_energy_eV_per_atom": -0.117, "structure_is_from": "the Materials Project"}, {"formula": "FeCoPt2", "space_group": "P4/mmm", "share_of_atoms": 0.091, "formation_energy_eV_per_atom": -0.293, "structure_is_from": "OQMD"}], "energy_above_that_mixture_meV_per_atom": 11}, "run_times": {"relaxation_and_ground_state": ["The learned potential PET-OMat, first guess at the structure, which DFT may not use (12 atoms): 20 s on 4 vCPUs (AMD EPYC).", "Our DFT code, r²SCAN single point, 3 runs: from 18 s (12 atoms, 288 k-points, light settings) to 50 s (24 atoms, 30 k-points, spin-polarised) on 4 vCPUs (AMD EPYC), summing to 89 s.", "Our DFT code, r²SCAN single point, 35 runs (spin-polarised): from 10 s (12 atoms, 288 k-points, light settings) to 3.3 min (24 atoms, 216 k-points, light settings) on 16 vCPUs (AMD EPYC), summing to 27 min.", "Our DFT code, r²SCAN relaxation, 6 runs (spin-polarised): from 30 s (24 atoms, 120 k-points, 5 steps) to 2.3 min (24 atoms, 120 k-points, 11 steps) on 16 vCPUs (AMD EPYC), summing to 6.7 min.", "Our DFT code, r²SCAN single point with band energies (12 atoms, 648 k-points, bands at 233 k-points, spin-polarised): 51 s on 16 vCPUs (AMD EPYC).", "Our DFT code, r²SCAN single point with density of states (12 atoms, 135 k-points, 1,080-point k-mesh for the density of states, spin-polarised): 26 s on 16 vCPUs (AMD EPYC).", "Our DFT code, r²SCAN+SOC single point with density of states (12 atoms, 135 k-points, 1,080-point k-mesh for the density of states): 79 s on 16 vCPUs (AMD EPYC).", "Together these used 9.8 vCPU-hours."]}}